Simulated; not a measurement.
{"formula": "Sr2Pd7In12", "space_group": "P-6", "property": "relaxed structure and formation energy", "method": {"name": "r²SCAN", "program": "dft", "known_error": "On alloys and other crystals with few anions or none in our tests, it missed measured formation enthalpies by 0.05 eV per atom and volumes by 1.5% on average. Its competing phases and elements may have used any of our builds. Put on one zero, their energies agreed within 0.13 meV per atom in nine of ten, but about one magnetic run in fifty ended in another state."}, "notes": ["A learned potential took the relaxation's first steps, and DFT finished it. No distortion of lower symmetry was looked for, except any that an order of spins or orbitals brings, so the crystal may be unstable against one.", "The hull is built from a list of measured and predicted phases of these elements, in the same method. Most of those were relaxed by a learned potential and then loosely by DFT, which in a few left the potential's cell as it was.", "In our tests the cohesive energies of 22 transition metals missed by 0.4 eV per atom on average, and a compound carries its elements' errors in proportion.", "The states at the Fermi level are averaged over about 0.1 eV.", "A label such as Sr1 counts that element's sites, in the structure's order.", "The formation energy is relative to fcc Sr (ferromagnetic in r²SCAN, unlike the real metal; the moments lower that metal by about 8 meV per Sr atom), fcc Pd (ferromagnetic in r²SCAN, unlike the real metal; the moments lower that metal by about 10 meV per Pd atom) and tetragonal In.", "Our list of phases has no other structure of this formula, so none was compared."], "values": {"formation_energy_eV_per_atom": -0.571, "energy_above_hull_meV_per_atom": 32, "cohesive_energy_eV_per_atom": 3.48, "band_gap_eV": 0.0, "states_at_fermi_level_per_eV_per_atom": 0.35, "unenhanced_sommerfeld_coefficient_mJ_per_K2_per_mol_of_atoms": 0.82, "density_g_per_cm3": 8.41, "volume_Å3_per_atom": 21.61, "magnetic_order": "none", "dimensions_of_bonding": 3, "is_polar": false, "nearest_neighbours_Å": {"Pd–In": 2.7, "Sr–In": 3.42, "Sr–Pd": 3.44}, "neighbours": {"Sr1": "6 Pd at 3.44 Å and 12 In (3 at 3.53, 6 at 3.66 and 3 at 3.79 Å)", "Sr2": "9 In (6 at 3.42 and 3 at 3.84 Å) and 6 Pd at 3.69 Å", "Pd1": "9 In (3 at 2.75 and 6 at 2.97 Å)", "Pd2": "7 In at 2.75 to 2.91 Å, 1 Pd at 3.46 Å and 2 Sr at 3.69 Å [1 more In at 3.57 Å]", "Pd3": "7 In at 2.70 to 2.87 Å and 2 Sr at 3.44 Å", "In1": "4 Pd (1 at 2.76 and 3 at 2.82 Å), 3 In (1 at 3.07 and 2 at 3.09 Å) and 3 Sr (2 at 3.42 and 1 at 3.79 Å) [2 more In at 3.76 Å]", "In2": "4 Pd at 2.75 Å, 5 In (2 at 3.04, 1 at 3.07 and 2 at 3.12 Å) and 1 Sr at 3.53 Å [2 more In at 3.50 Å]", "In3": "4 Pd (1 at 2.70, 1 at 2.87 and 2 at 2.91 Å), 5 In (2 at 3.04, 1 at 3.07 and 2 at 3.09 Å) and 3 Sr (2 at 3.66 and 1 at 3.84 Å)", "In4": "5 Pd (2 at 2.77, 1 at 2.80 and 2 at 2.97 Å) and 7 In at 3.07 to 3.50 Å"}, "lowest_mixture_of_other_formulas": [{"formula": "Pd2In3", "space_group": "P-3m1", "share_of_atoms": 0.635, "formation_energy_eV_per_atom": -0.556, "structure_is_from": "the Materials Project"}, {"formula": "SrPdIn2", "space_group": "Cmcm", "share_of_atoms": 0.318, "formation_energy_eV_per_atom": -0.697, "structure_is_from": "the Materials Project"}, {"formula": "SrIn2", "space_group": "P6_3/mmc", "share_of_atoms": 0.048, "formation_energy_eV_per_atom": -0.621, "structure_is_from": "the Materials Project"}], "energy_above_that_mixture_meV_per_atom": 32}, "structure": {"cell": {"a": 10.865, "c": 4.438}, "sites": [["Sr", "1a", 0, 0, 0], ["Sr", "1d", "1/3", "2/3", 0.5], ["Pd", "1e", "2/3", "1/3", 0], ["Pd", "3j", 0.0279, 0.4542, 0], ["Pd", "3k", 0.2485, 0.235, 0.5], ["In", "3j", 0.1436, 0.7458, 0], ["In", "3j", 0.3749, 0.1954, 0], ["In", "3k", 0.0257, 0.2801, 0.5], ["In", "3k", 0.5435, 0.4195, 0.5]], "relaxed_in": "r²SCAN", "before_relaxation": {"source": "a calculated one from the Alexandria database", "space_group": "P-6", "cell": {"a": 11.009, "c": 4.445}, "sites": [["Sr", "1a", 0, 0, 0], ["Sr", "1d", "1/3", "2/3", 0.5], ["Pd", "1e", "2/3", "1/3", 0], ["Pd", "3j", 0.0319, 0.4533, 0], ["Pd", "3k", 0.2474, 0.232, 0.5], ["In", "3j", 0.1405, 0.7414, 0], ["In", "3j", 0.3751, 0.1934, 0], ["In", "3k", 0.028, 0.2802, 0.5], ["In", "3k", 0.5429, 0.4199, 0.5]]}}, "notes_on_the_results": {"notes": ["The relaxed crystal is itself among the listed phases, one from Alexandria.", "No lower state came from starting with parallel spins."]}, "run_times": {"relaxation_and_ground_state": ["The learned potential PET-MAD, first guess at the structure, which DFT may not use (21 atoms): 14 s on 4 vCPUs (AMD EPYC).", "r²SCAN single point, 2 runs (21 atoms): 57 s (128 k-points, light settings) and 74 s (45 k-points, spin-polarised) on 4 vCPUs (Intel Xeon).", "r²SCAN single point, 3 runs (21 atoms): from 26 s (275 k-points) to 43 s (128 k-points, spin-polarised, light settings) on 16 vCPUs (Intel Xeon), summing to 98 s.", "r²SCAN relaxation (21 atoms, 144 k-points, 5 steps): 35 s on 16 vCPUs (Intel Xeon).", "r²SCAN single point with band energies (21 atoms, 144 k-points, bands at 78 k-points): 77 s on 16 vCPUs (Intel Xeon).", "Together these used 66 vCPU-minutes."]}}